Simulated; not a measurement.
{"material": "amorphous SiO₂/largely crystalline HfO₂ with an oxide layer of 75% Ga and 25% Nb", "family": "dipole layers between amorphous silica and largely crystalline hafnia", "design": {"dopant": "Nb", "codopant": "Ga", "share": 75}, "added_cations_1e14_per_cm2": {"Ga": 5.44, "Nb": 1.81}, "method": "Learned potentials made this structure. NEP89 quenched the two films, and PET-MAD relaxed them, and then, with every mass set to 25 u, melted the middle of the stack at 5000 K, held it at 3200 K for 4.5 ps, cooled it to 1400 K in 9 ps and then to 100 K, and relaxed it. r²SCAN at 500 eV (PAW, Γ point, dipole correction) then relaxed it for up to 12 steps, towards 0.12 eV/Å. Atoms tagged 0 stayed where the potentials put them, and those tagged 2 moved as one body. The undoped stacks' and crystalline oxides' values were calculated beforehand in the DFT code, with the same PAW files. A threshold shift is the vacuum step of a blank, which is the same stack with a layer of HfO₂, less this stack's.", "check_against_measurements": "This method missed its check: for six elements, differences between mean shifts were 0.32 V off, where 0.25 was allowed and predicting no change gives 0.44. That supports a large change's direction, and not its size. The other quantities are unchecked. No measured shift was compared for Ga. No measured shift was compared for Nb.", "limits": "There is no silicon channel, gate metal or fixed charge, and the layer was put at the interface by hand. The potentials have no explicit long-range electrostatics. PET-MAD's energies favour large dipoles more than r²SCAN's do, so it probably exaggerates differences between layers. The slab's free faces can set its gap. The melt's height is fixed by an assumed volume for each oxide, which the added thickness mostly repeats.", "note": "This is one small glass. Its step scatters from glass to glass by 0.6 to 1.2 V, depending on the layer, so only the mean of many is a prediction. A state's shares are as the DFT code divides it among the atoms, and another division would give other shares.", "zero_of_the_shifts": "The blank only adds HfO₂ to HfO₂, which should shift nothing, yet its vacuum step lies 0.26 ± 0.05 V from that of the stack with no layer, for an unknown cause. So the zero of these shifts is unsure by about that much, and those from the blank were mostly more negative than the measured ones.", "threshold_shift_of_all_cells_V": {"mean": 0.107, "standard_error": 0.062, "cells": 126, "mean_from_the_stack_with_no_layer": 0.369}, "r2SCAN": {"vacuum_step_hafnia_less_silica_eV": -1.752, "slab_gap_eV": 3.979, "highest_filled_state_shares": {"O": 0.95, "Si": 0.0, "Hf": 0.01, "Ga": 0.03, "Nb": 0.0}, "lowest_empty_state_shares": {"O": 0.35, "Si": 0.01, "Hf": 0.05, "Ga": 0.03, "Nb": 0.56}, "threshold_shift_V": 0.369, "largest_force_left_eV_per_angstrom": 0.073, "dopants": {"Ga": {"effective_coordination_number": 4.01, "oxygen_bond_angstrom": 1.863, "share_of_its_oxygens_on_Si": 0.35, "share_of_its_oxygens_on_Hf": 0.4}, "Nb": {"effective_coordination_number": 3.8, "oxygen_bond_angstrom": 1.856, "share_of_its_oxygens_on_Si": 0.11, "share_of_its_oxygens_on_Hf": 0.44}}, "Si_O_Si_bridges": 44, "oxygens_on_one_Si": 8, "O_O_bonds": 0}, "structure_from_the_learned_potentials": {"cell_angstrom": [10.5, 10.5, 29.0], "elements": "O O O O O O O O Si O Si O O O Si O Si O O Si O Si O O Si Si Si O O O Si O O O Si O Si O O O Si O O O O O O O O Si Si Si Si O Si O O O O Si O O Si O Si O Si O O O Si Si Hf O O Hf Hf O O O O Hf O O O O O Hf O Hf O O O O Hf O O Hf O Hf O Hf O O O O O O Hf O O O O Hf Hf Hf O Hf O O Hf O O O Hf O Hf O O O Hf Hf O O Hf O Hf O O O Hf O Hf O O O Ga O Ga Nb O O Ga O O Nb Ga O O Ga O O Ga O O O", "tags": "0010101011011011001010000001111001010101011010001010001011110011101010112121222212122121111211212112121222112222121121221121221221221121111212111111111111111111111111", "positions_angstrom": [[5.346, 7.885, 5.56], [6.791, 5.822, 5.961], [6.629, 8.713, 9.575], [0.037, 2.566, 6.776], [8.14, 4.707, 12.162], [3.437, 4.273, 8.195], [0.246, 3.743, 12.203], [1.665, 0.792, 5.808], [5.551, 6.512, 13.404], [6.166, 0.815, 10.226], [1.586, 2.216, 6.57], [7.135, 5.072, 9.776], [2.327, 10.033, 10.337], [2.336, 8.826, 7.307], [7.186, 10.276, 9.454], [1.698, 3.467, 9.982], [7.77, 0.373, 6.409], [4.191, 5.452, 5.937], [5.869, 3.423, 11.354], [1.474, 7.513, 7.783], [6.225, 1.291, 12.846], [8.383, 5.905, 6.23], [7.542, 0.557, 8.005], [5.347, 9.317, 7.757], [9.937, 8.491, 6.02], [5.214, 8.133, 8.872], [2.143, 9.734, 5.946], [8.089, 2.168, 11.234], [5.829, 6.019, 11.896], [4.103, 8.124, 9.984], [3.096, 0.789, 11.087], [5.153, 6.782, 7.956], [8.458, 3.424, 8.096], [2.962, 3.163, 15.067], [2.932, 2.97, 9.01], [4.067, 0.055, 12.118], [5.375, 6.476, 6.359], [9.776, 3.457, 14.944], [8.534, 5.994, 7.856], [2.413, 7.788, 11.904], [9.028, 3.075, 6.598], [9.14, 0.452, 12.907], [9.72, 4.75, 10.025], [8.937, 9.77, 6.11], [10.154, 6.378, 12.018], [9.098, 7.178, 5.484], [3.725, 9.862, 5.505], [1.899, 6.135, 7.004], [8.56, 10.236, 10.356], [8.52, 4.809, 8.966], [6.635, 8.169, 14.794], [2.922, 4.879, 6.764], [5.168, 9.394, 6.128], [10.449, 7.977, 7.475], [8.629, 0.15, 14.424], [0.84, 8.941, 5.242], [6.99, 6.686, 14.2], [2.112, 1.782, 11.988], [7.592, 9.386, 14.425], [0.988, 2.661, 11.202], [6.382, 10.398, 5.695], [2.355, 1.893, 7.957], [2.567, 8.4, 10.434], [3.729, 1.91, 10.014], [9.094, 0.907, 11.338], [8.192, 1.866, 5.901], [6.491, 1.91, 11.395], [2.261, 3.598, 5.973], [1.664, 7.514, 9.388], [8.988, 4.465, 5.746], [9.677, 4.927, 11.65], [6.745, 4.797, 11.313], [4.019, 2.452, 23.333], [9.328, 7.438, 19.425], [2.73, 4.205, 23.703], [5.802, 7.921, 18.236], [1.354, 4.203, 22.234], [0.232, 9.454, 21.937], [8.011, 5.947, 21.743], [8.006, 9.448, 21.742], [4.043, 1.902, 17.714], [4.016, 9.452, 23.334], [4.104, 7.423, 19.334], [5.485, 5.952, 21.936], [5.17, 7.702, 23.755], [6.836, 4.135, 20.09], [2.758, 9.452, 21.751], [8.305, 3.273, 16.311], [6.535, 5.963, 18.294], [0.291, 4.154, 18.366], [7.804, 1.38, 15.183], [7.976, 7.7, 23.695], [6.894, 0.816, 20.094], [4.498, 9.563, 18.145], [1.353, 7.704, 22.235], [1.486, 2.519, 18.236], [2.725, 0.702, 23.705], [3.105, 9.433, 19.658], [1.696, 7.786, 20.137], [4.021, 5.952, 23.331], [9.435, 0.814, 19.796], [6.605, 4.203, 22.228], [1.557, 0.695, 16.259], [10.416, 7.704, 23.759], [5.172, 4.202, 23.756], [2.728, 7.705, 23.707], [1.061, 4.547, 16.479], [1.626, 4.13, 20.131], [9.264, 9.452, 23.326], [2.761, 5.956, 21.75], [0.234, 2.454, 21.937], [5.48, 9.454, 21.938], [9.465, 2.319, 17.73], [9.266, 2.453, 23.327], [5.577, 0.737, 18.501], [0.464, 0.694, 18.279], [5.168, 0.703, 23.758], [2.974, 2.432, 19.613], [7.974, 0.704, 23.691], [10.414, 0.703, 23.755], [0.518, 7.874, 18.365], [6.899, 7.807, 20.048], [7.977, 4.205, 23.704], [6.206, 3.454, 15.334], [6.597, 0.704, 22.226], [8.008, 2.461, 21.743], [8.358, 9.484, 19.606], [0.237, 5.955, 21.942], [10.419, 4.201, 23.757], [1.656, 0.688, 20.035], [1.351, 0.703, 22.233], [9.266, 5.951, 23.329], [6.994, 9.672, 18.179], [1.279, 5.961, 18.454], [6.6, 7.704, 22.225], [4.625, 0.734, 15.061], [2.877, 5.854, 19.685], [0.731, 7.821, 16.371], [0.389, 8.584, 13.729], [2.76, 2.45, 21.752], [8.087, 5.818, 19.568], [5.482, 2.454, 21.938], [8.217, 2.468, 19.62], [9.402, 4.172, 19.879], [1.766, 9.492, 18.208], [4.219, 0.768, 19.999], [4.15, 9.855, 13.75], [6.091, 8.046, 16.269], [1.042, 7.116, 12.862], [1.111, 4.051, 14.797], [4.127, 4.174, 19.647], [9.861, 10.359, 15.388], [5.607, 4.286, 18.447], [10.462, 1.509, 10.733], [1.418, 5.638, 13.986], [1.013, 9.3, 15.293], [6.073, 1.798, 14.541], [5.292, 8.247, 13.696], [6.771, 2.625, 18.012], [4.53, 4.382, 15.466], [9.764, 9.519, 18.12], [4.375, 4.844, 17.176], [3.177, 1.53, 16.091], [8.868, 4.824, 17.486], [4.466, 5.616, 14.135], [2.795, 9.242, 14.748]]}, "structure_after_r2SCAN": {"cell_angstrom": [10.5, 10.5, 29.0], "elements": "O O O O O O O O Si O Si O O O Si O Si O O Si O Si O O Si Si Si O O O Si O O O Si O Si O O O Si O O O O O O O O Si Si Si Si O Si O O O O Si O O Si O Si O Si O O O Si Si Hf O O Hf Hf O O O O Hf O O O O O Hf O Hf O O O O Hf O O Hf O Hf O Hf O O O O O O Hf O O O O Hf Hf Hf O Hf O O Hf O O O Hf O Hf O O O Hf Hf O O Hf O Hf O O O Hf O Hf O O O Ga O Ga Nb O O Ga O O Nb Ga O O Ga O O Ga O O O", "tags": "0010101011011011001010000001111001010101011010001010001011110011101010112121222212122121111211212112121222112222121121221121221221221121111212111111111111111111111111", "positions_angstrom": [[5.346, 7.885, 5.56], [6.791, 5.822, 5.961], [6.642, 8.699, 9.566], [0.037, 2.566, 6.776], [8.148, 4.683, 12.156], [3.437, 4.273, 8.195], [0.244, 3.754, 12.143], [1.665, 0.792, 5.808], [5.757, 6.642, 13.356], [6.174, 0.796, 10.216], [1.586, 2.216, 6.57], [7.124, 5.028, 9.767], [2.342, 10.055, 10.35], [2.336, 8.826, 7.307], [7.195, 10.261, 9.438], [1.729, 3.526, 9.968], [7.77, 0.373, 6.409], [4.191, 5.452, 5.937], [5.88, 3.402, 11.398], [1.474, 7.513, 7.783], [6.404, 1.266, 12.83], [8.383, 5.905, 6.23], [7.542, 0.557, 8.005], [5.347, 9.317, 7.757], [9.937, 8.491, 6.02], [5.214, 8.133, 8.872], [2.143, 9.734, 5.946], [8.113, 2.202, 11.1], [5.873, 6.036, 11.868], [4.112, 8.155, 9.98], [3.1, 0.828, 11.074], [5.153, 6.782, 7.956], [8.458, 3.424, 8.096], [3.32, 3.281, 15.012], [2.932, 2.97, 9.01], [4.142, 0.196, 12.086], [5.375, 6.476, 6.359], [10.095, 3.509, 14.836], [8.534, 5.994, 7.856], [2.459, 7.792, 11.87], [9.028, 3.075, 6.598], [9.358, 0.624, 12.781], [9.721, 4.828, 10.022], [8.937, 9.77, 6.11], [10.128, 6.389, 12.109], [9.098, 7.178, 5.484], [3.725, 9.862, 5.505], [1.899, 6.135, 7.004], [8.582, 10.244, 10.326], [8.52, 4.809, 8.966], [6.968, 8.294, 14.623], [2.922, 4.879, 6.764], [5.168, 9.394, 6.128], [10.449, 7.977, 7.475], [8.918, 0.307, 14.31], [0.84, 8.941, 5.242], [7.268, 6.81, 14.011], [2.075, 1.8, 11.96], [7.931, 9.507, 14.296], [0.987, 2.694, 11.136], [6.382, 10.398, 5.695], [2.355, 1.893, 7.957], [2.576, 8.422, 10.416], [3.741, 1.936, 10.008], [9.158, 0.971, 11.204], [8.192, 1.866, 5.901], [6.536, 1.9, 11.357], [2.261, 3.598, 5.973], [1.668, 7.528, 9.386], [8.988, 4.465, 5.746], [9.679, 4.951, 11.651], [6.754, 4.778, 11.309], [4.566, 2.584, 23.151], [9.832, 7.552, 19.243], [3.277, 4.337, 23.521], [6.281, 8.059, 18.082], [1.9, 4.336, 22.052], [0.778, 9.586, 21.755], [8.558, 6.079, 21.561], [8.552, 9.581, 21.56], [4.487, 2.026, 17.572], [4.563, 9.584, 23.152], [4.611, 7.571, 19.196], [6.031, 6.085, 21.754], [5.717, 7.834, 23.573], [7.358, 4.27, 19.915], [3.304, 9.584, 21.569], [8.67, 3.406, 16.225], [6.975, 6.093, 18.13], [0.79, 4.299, 18.214], [8.085, 1.516, 15.092], [8.522, 7.833, 23.513], [7.412, 0.937, 19.907], [4.983, 9.698, 17.978], [1.9, 7.837, 22.053], [1.959, 2.66, 18.071], [3.272, 0.834, 23.523], [3.594, 9.56, 19.474], [2.213, 7.908, 19.954], [4.568, 6.084, 23.149], [9.943, 0.942, 19.643], [7.152, 4.336, 22.046], [1.893, 0.842, 16.121], [10.963, 7.837, 23.577], [5.719, 4.335, 23.574], [3.274, 7.837, 23.525], [1.373, 4.686, 16.284], [2.144, 4.272, 19.943], [9.811, 9.584, 23.144], [3.308, 6.088, 21.568], [0.781, 2.586, 21.755], [6.027, 9.586, 21.756], [9.9, 2.46, 17.586], [9.813, 2.585, 23.145], [6.06, 0.863, 18.336], [0.935, 0.827, 18.118], [5.714, 0.835, 23.576], [3.471, 2.557, 19.449], [8.521, 0.837, 23.509], [10.961, 0.835, 23.573], [1.017, 7.993, 18.201], [7.419, 7.951, 19.863], [8.524, 4.338, 23.522], [6.466, 3.6, 15.259], [7.144, 0.836, 22.044], [8.555, 2.593, 21.561], [8.85, 9.613, 19.422], [0.784, 6.087, 21.76], [10.966, 4.334, 23.575], [2.176, 0.818, 19.853], [1.898, 0.836, 22.051], [9.813, 6.083, 23.147], [7.484, 9.806, 17.994], [1.814, 6.085, 18.256], [7.147, 7.836, 22.043], [4.941, 0.818, 15.02], [3.428, 5.956, 19.47], [1.075, 7.916, 16.215], [0.537, 8.656, 13.651], [3.306, 2.582, 21.57], [8.594, 5.935, 19.35], [6.028, 2.586, 21.756], [8.727, 2.591, 19.456], [9.913, 4.301, 19.721], [2.258, 9.618, 18.02], [4.739, 0.9, 19.844], [4.455, 10.002, 13.685], [6.475, 8.155, 16.113], [1.089, 7.132, 12.809], [1.422, 4.075, 14.639], [4.662, 4.259, 19.609], [10.195, 10.572, 15.228], [6.072, 4.422, 18.351], [10.49, 1.581, 10.536], [1.682, 5.628, 13.782], [1.281, 9.409, 15.143], [6.354, 1.939, 14.482], [5.576, 8.393, 13.587], [7.211, 2.763, 17.866], [4.797, 4.525, 15.476], [10.259, 9.649, 17.957], [4.697, 5.004, 17.207], [3.525, 1.646, 16.006], [9.272, 4.966, 17.385], [4.712, 5.843, 14.236], [3.045, 9.356, 14.588]]}, "run_times": ["melt and quench of 2 cells with the learned potential PET-MAD, 64 runs (166 atoms): 2,062 to 4,913 s each on 4 vCPUs (AMD EPYC, Intel Xeon).", "r²SCAN relaxation, 128 runs (166 atoms): 105 to 1,262 s each on 16 vCPUs (AMD EPYC, Intel Xeon).", "HSE06 single point, 4 runs (166 atoms): 441 to 734 s each on 16 vCPUs (AMD EPYC)."]}